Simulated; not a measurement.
{"formula": "IrPS", "space_group": "P2_13", "property": "electric field gradients and quadrupole couplings", "method": {"name": "r²SCAN", "program": "dft", "known_error": "These runs use's own PAW data, which differ from the ground state's."}, "notes": ["The gradients are for atoms at rest. Vzz is the tensor's principal value of largest size. A coupling is the size of eQVzz/h, for the isotope's tabulated quadrupole moment Q (Stone, IAEA, INDC(NDS)-0833, 2021).", "Spin–orbit coupling is left out, which can move the gradients at and beside Ir. In our tests it moved some heavy elements' by next to nothing, and Bi's in Bi₂Se₃ by over half.", "The remaining notes are on the crystal's structure and ground state.", "The gap in r²SCAN is typically 20 to 30% too narrow, by our tests."], "structure": {"cell": {"a": 5.667}, "sites": [["Ir", "4a", 0.2562, 0.2562, 0.2562], ["P", "4a", 0.8616, 0.8616, 0.8616], ["S", "4a", 0.64, 0.64, 0.64]], "relaxed_in": "r²SCAN", "starting_structure": "a calculated one from the Materials Project"}, "values": {"sites": {"Ir": {"Vzz_1e21_V_per_m2": -5.56, "asymmetry": 0.0, "Vzz_axis": "along ⟨111⟩", "isotope": "191Ir", "quadrupole_coupling_size_MHz": 110, "highest_NQR_line_MHz": 54.8}, "P": {"Vzz_1e21_V_per_m2": 10.7, "asymmetry": 0.0}, "S": {"Vzz_1e21_V_per_m2": 6.72, "asymmetry": 0.0, "isotope": "33S", "quadrupole_coupling_size_MHz": 11.3, "highest_NQR_line_MHz": 5.64}}}, "ground_state": {"method": "r²SCAN", "program": "dft", "energy_above_hull_meV_per_atom": 14, "magnetic_order": "none"}, "notes_on_the_results": {"notes": ["Among the atoms of Ir, Vzz lies along 4 different directions.", "By Löwdin's projections in the DFT code, Ir's d orbitals hold 7.96 electrons, and dxy + dx²−y² − (dxz + dyz)/2 − dz² is −0.11, with z along the axis of Vzz. These counts move charge from anions to cations, so they compare only between sites with like neighbours, and to about 0.03 electron. A positive imbalance makes Vzz more positive, but uneven p orbitals, which aren't counted, often outweigh it.", "The gradient at Ir is less sure than the known error says.", "The remaining notes are on the crystal's structure and ground state.", "The crystal lies 14 meV per atom above another structure of this formula, one built by analogy with a form of IrSbS, in space group Pca2_1."]}, "run_times": {"this_property": ["r²SCAN single point with electric field gradients (12 atoms, 250 k-points): 18 s on 4 vCPUs (Intel Xeon).", "r²SCAN single point (12 atoms, 250 k-points): 11 s on 4 vCPUs (AMD EPYC).", "Together these used 1.9 vCPU-minutes."]}}